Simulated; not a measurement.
{"formula": "AgV2S4", "space_group": "C2/m", "property": "relaxed structure and formation energy", "method": {"name": "r²SCAN", "program": "dft", "known_error": "On magnetic metals in our tests, it missed measured formation enthalpies by 0.08 eV per atom and volumes by 2% on average. Its competing phases and elements may have used one too. Put on one zero, their energies agreed within 0.13 meV per atom in nine of ten, but about one magnetic run in fifty ended in another state."}, "notes": ["A learned potential took the relaxation's first steps, and DFT finished it. No distortion of lower symmetry was looked for, except any that an order of spins or orbitals brings, so the crystal may be unstable against one.", "The hull is built from a list of measured and predicted phases of these elements, in the same method. Most of those were relaxed by a learned potential and then loosely by DFT, which in a few left the potential's cell as it was.", "In our tests the cohesive energies of 22 transition metals missed by 0.4 eV per atom on average, and a compound carries its elements' errors in proportion.", "The states at the Fermi level are averaged over about 0.1 eV.", "A label such as S1 counts that element's sites, in the structure's order.", "The formation energy is relative to fcc Ag, bcc V and orthorhombic S₈.", "Without a U, r²SCAN can turn an insulating sulfide or selenide with moments into a metal, as r²SCAN did GaV₄S₈ in our tests, though most such metals had no gap in HSE06 either.", "r²SCAN can give a metal moments that are too large, or that the real one lacks, and can choose the wrong order."], "caution": "Some of these results are doubtful; see the notes after them.", "structure": {"cell": {"a": 13.853, "b": 3.364, "c": 5.947, "beta": 113.06}, "sites": [["Ag", "2a", 0, 0, 0], ["V", "4i", 0.2516, 0, 0.2834], ["S", "4i", 0.1327, 0, 0.4756], ["S", "4i", 0.3483, 0, 0.0106]], "relaxed_in": "r²SCAN", "before_relaxation": {"source": "a calculated one from the Open Quantum Materials Database", "space_group": "C2/m", "cell": {"a": 13.914, "b": 3.243, "c": 5.796, "beta": 111.84}, "sites": [["Ag", "2a", 0, 0, 0], ["V", "4i", 0.2551, 0, 0.3031], ["S", "4i", 0.1281, 0, 0.4775], ["S", "4i", 0.3444, 0, 0.0073]]}}, "values": {"formation_energy_eV_per_atom": -0.912, "energy_above_hull_meV_per_atom": 21, "cohesive_energy_eV_per_atom": 4.34, "band_gap_eV": 0.0, "states_at_fermi_level_per_eV_per_atom": 0.37, "unenhanced_sommerfeld_coefficient_mJ_per_K2_per_mol_of_atoms": 0.88, "density_g_per_cm3": 4.4, "volume_Å3_per_atom": 18.21, "magnetic_order": "ferromagnetic", "kind_of_order_is_decided_in_this_method": false, "net_moment_μB_per_formula_unit": 3.0, "dimensions_of_bonding": 3, "is_polar": false, "nearest_neighbours_Å": {"V–S": 2.34, "Ag–S": 2.7}, "neighbours": {"Ag": "6 S (2 at 2.70 and 4 at 2.71 Å), 2 V at 3.22 Å and 2 Ag at 3.36 Å [AgS₆ octahedron, angles 77 to 103°]", "V": "6 S at 2.34 to 2.48 Å, 2 V at 3.09 Å and 1 Ag at 3.22 Å [VS₆ octahedron, angles 80 to 98°]", "S1": "3 V (1 at 2.34 and 2 at 2.38 Å) and 1 Ag at 2.70 Å", "S2": "3 V (2 at 2.43 and 1 at 2.48 Å) and 2 Ag at 2.71 Å"}, "lowest_mixture_of_other_formulas": [{"formula": "V5S8", "space_group": "C2/m", "share_of_atoms": 0.619, "formation_energy_eV_per_atom": -1.2, "structure_is_from": "the Materials Project"}, {"formula": "Ag3VS4", "space_group": "Pmn2_1", "share_of_atoms": 0.381, "formation_energy_eV_per_atom": -0.497, "structure_is_from": "our own calculations"}], "energy_above_that_mixture_meV_per_atom": 21}, "notes_on_the_results": {"notes": ["Through its 6 S, Ag shares faces with 2 V, edges with 2 Ag, and corners with 12 V. Through its 6 S, V shares a face with 1 Ag, edges with 6 V, and corners with 6 Ag.", "Another structure of this formula, one built by analogy with a form of AgCr₂S₄, in space group I4_1/amd, lies 19 meV per atom above the crystal.", "The magnetic order is undecided, since the lowest states are too close to rank with confidence."]}, "run_times": {"relaxation_and_ground_state": ["The learned potential PET-OMat, first guess at the structure, which DFT may not use (7 atoms): 7 s on 4 vCPUs (Intel Xeon).", "r²SCAN single point, 2 runs (7 atoms): 12 s (80 k-points, spin-polarised) and 12 s (405 k-points, light settings) on 4 vCPUs (AMD EPYC).", "r²SCAN single point, 19 runs (spin-polarised): from 8 s (7 atoms, 384 k-points, light settings) to 28 s (14 atoms, 400 k-points) on 16 vCPUs (AMD EPYC), summing to 4.7 min.", "r²SCAN relaxation, 2 runs (spin-polarised, 7 steps): 36 s (7 atoms, 405 k-points) and 36 s (14 atoms, 160 k-points) on 16 vCPUs (AMD EPYC).", "r²SCAN single point with band energies, 3 runs (7 atoms, 800 k-points, spin-polarised): from 15 s (bands at 49 k-points) to 22 s (bands at 488 k-points) on 16 vCPUs (AMD EPYC), summing to 52 s.", "Together these used 1.8 vCPU-hours."]}}